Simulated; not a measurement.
{"formula": "Rb2KUTe4", "space_group": "P2/m", "property": "altermagnetism and spin splitting", "method": {"name": "r²SCAN+rVV10", "program": "dft", "known_error": "Its classing of a given order agreed with a second analysis for all 137 antiferromagnets in our tests, so it is as sure as the calculated order and structure."}, "notes": ["The values leave out spin–orbit coupling.", "The remaining notes are on the crystal's structure and ground state.", "A partly filled 5f shell has several states in r²SCAN, and a calculation can end in one that is up to 0.1 eV per atom above the lowest, with another gap and another ranking of the magnetic orders.", "The moments on uranium are the spins alone, without the orbital moment, which opposes the spin and is usually as large or larger. The real moments on uranium, and their order, may be quite different, or they may vanish.", "r²SCAN+rVV10 can choose the wrong magnetic order, or give one to a crystal that really has none."], "caution": "The crystal's structure or ground state is in some doubt; see the notes after the results.", "structure": {"cell": {"a": 8.399, "b": 4.654, "c": 8.667, "beta": 107.26}, "sites": [["Rb", "1a", 0, 0, 0], ["Rb", "1e", 0.5, 0.5, 0], ["K", "1f", 0, 0.5, 0.5], ["U", "1g", 0.5, 0, 0.5], ["Te", "2m", 0.2808, 0, 0.7068], ["Te", "2n", 0.2966, 0.5, 0.3024]], "relaxed_in": "r²SCAN+rVV10", "starting_structure": "a calculated one from the Alexandria database"}, "values": {"is_altermagnet": false, "largest_spin_moment_within_a_sphere_μB": 1.73}, "ground_state": {"method": "r²SCAN+rVV10", "program": "dft", "energy_above_hull_meV_per_atom": 57, "magnetic_order": "antiferromagnetic"}, "notes_on_the_results": {"notes": ["In the calculated order, spins are opposed in all of the U–U pairs at 4.65 Å. The real crystal's pattern can be another.", "It isn't an altermagnet, since a translation takes one spin's atoms to the other's, which makes the two spins' bands the same at every k-point. None of the orders that were searched is one.", "The remaining notes are on the crystal's structure and ground state.", "In r²SCAN+rVV10, a gap as narrow as this crystal's is often half the real one, or less."]}}